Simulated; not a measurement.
{"material": "ScB₁₂ on SiGe(001)", "family": "metallic compounds on silicon and germanium", "design": {"semiconductor": "SiGe", "face": "(001)", "contact": "ScB12"}, "name": "ScB₁₂ on SiGe(001)", "semiconductor": "SiGe", "semiconductor_face": "(001)", "contact": "ScB12", "contact_structure": "relaxed from COD 1511397", "contact_space_group": "Fm-3m", "spin": "none, so any magnetic order is left out", "terminating_element": null, "segregated_element": null, "method": "Periodic cells of alternating semiconductor and contact, each with two interfaces and its own orientation of the contact, which takes the strain. The learned potential PET-MAD chose each cell's endings and arrangement. Our DFT code then relaxed all but the semiconductor's middle in r²SCAN (PAW, 480 eV). A barrier joins r²SCAN's Fermi level to the bulk's HSE06 band edges through the electrostatic potential in that middle, with spin–orbit coupling in the valence edge. It and the interface energy are means of the cell's two interfaces. The interface energy is against the bulk semiconductor and the strained contact, whose strain energy is the learned potential's, at the chemical potentials given, which are in the middle of any range that is left free, and against the pure element for any added atoms. That with no reservoir has each cell at the potentials that favour it least, of those that the two crystals allow. A relaxation has settled once its forces are under 0.12 eV/Å and the next step promises under 0.03 eV, or once they are under 0.35 eV/Å and two steps have gained under 0.03 eV.", "check_against_measurements": {"summary": "This method failed its comparison with measurements on such contacts. Against published barriers of 12 compound contacts on Si and Ge, half of them sputtered nitrides and most with one reading, it was 0.30 eV off (root mean square). The difference between two contacts was 0.36 eV off, which is worse than the 0.26 eV of predicting none, and had the right sign in only 7 of 18 pairs that differ by 0.2 eV or more. Three of the nitrides, including the worst miss, had an amorphous layer at the interface, which the calculation lacks, but it fails without them too. SiGe and interface energies are unchecked. So these values are this method's, and aren't known to be a real contact's.", "properties": {}}, "notes": ["with one cell, the barrier is that of the arrangement found, and another search could give a different one", "every interface is clean and at 0 K; the search lets the outer 3 to 4 Å of each crystal mix, which for a reactive metal can take up most or all of the contact, as that may be only 11 Å thick", "the search is short and can miss the lowest arrangement, and the barriers have no image lowering or band bending", "the k-mesh is shifted to leave out the zone's centre, so states at a band's very edge aren't sampled; a negative barrier means that the Fermi level lies in the band, and its size is rough", "VASP supplied the band edges' small steps from the k-mesh to the true extrema, and the spin–orbit shift", "SiGe is an ordered crystal, which stands for the alloy with equal parts"], "electron_barrier_eV": 0.56, "hole_barrier_eV": 0.47, "hse06_band_gap_eV": 1.03, "interface_energy_J_per_m2": 1.4, "interface_energy_with_no_reservoir_J_per_m2": 2.06, "values_are": "means over the cells", "cells_without_a_result": 0, "barrier_standard_error_eV": 0.27, "barrier_standard_error_is": "from the difference between a cell's two interfaces", "chemical_potentials_against_the_elements_eV": {"Si": 0.01, "Ge": 0.01, "Sc": -1.57, "B": -0.12}, "cells": [{"contact_face": "(111)", "contact_strains_percent": [6.0, 2.0], "area_angstrom2": 76.9, "formula": "B108Ge46Sc13Si50", "electron_barrier_eV": 0.56, "hole_barrier_eV": 0.47, "interface_energy_J_per_m2": 1.4, "rough_electron_barriers_at_the_semiconductors_upper_and_lower_faces_from_the_field_in_its_middle_eV": [0.83, 0.3], "k_mesh": [6, 2, 1], "largest_force_eV_per_angstrom": 0.089, "relaxation_settled": true, "thickest_mixed_layer_angstrom": 1.1, "contact_atoms": 121, "contact_atoms_over_3.6_angstrom_from_the_semiconductors": 62, "structure_from_the_learned_potential": {"lattice_angstrom": [[3.921, 3.921, 0.0], [-11.762, 7.841, 0.0], [-6.383, 1.994, 40.192]], "species": ["B", "B", "B", "B", "B", "B", "B", "B", "B", "B", "B", "B", "B", "B", "B", "B", "B", "B", "B", "B", "B", "B", "B", "B", "B", "B", "B", "Sc", "Sc", "Sc", "Si", "Ge", "Si", "Si", "Si", "Sc", "Ge", "Ge", "Ge", "Ge", "Si", "Si", "Si", "Si", "Si", "Si", "Ge", "Ge", "Ge", "Ge", "Ge", "Si", "Si", "Si", "Si", "Si", "Ge", "Ge", "Ge", "Ge", "Ge", "Si", "Si", "Si", "Si", "Si", "Ge", "Ge", "Ge", "Ge", "Ge", "Si", "Si", "Si", "Si", "Si", "Ge", "Ge", "Ge", "Ge", "Ge", "Si", "Si", "Si", "Si", "Si", "Ge", "Ge", "Ge", "Ge", "Ge", "Si", "Si", "Si", "Si", "Si", "Ge", "Ge", "Ge", "Ge", "Ge", "Si", "Si", "Si", "Si", "Si", "Ge", "Ge", "Ge", "Ge", "Ge", "Si", "Si", "Si", "Si", "Si", "Ge", "Ge", "Ge", "Ge", "Ge", "Ge", "Si", "Si", "Si", "Si", "Si", "Sc", "Sc", "Sc", "B", "B", "B", "B", "B", "B", "B", "B", "B", "B", "B", "B", "B", "B", "B", "B", "B", "B", "B", "B", "B", "B", "B", "B", "B", "B", "B", "B", "B", "B", "B", "B", "B", "B", "B", "B", "Sc", "Sc", "Sc", "B", "B", "B", "B", "B", "B", "B", "B", "B", "B", "B", "B", "B", "B", "B", "B", "B", "B", "B", "B", "B", "B", "B", "B", "B", "B", "B", "B", "B", "B", "B", "B", "B", "B", "B", "B", "Sc", "Sc", "Sc", "B", "B", "B", "B", "B", "B", "B", "B", "B"], "cartesian_positions_angstrom": [[-8.56, 10.045, -15.268], [-7.311, 11.334, -15.269], [-6.12, 5.951, -15.17], [-0.676, 4.853, -15.2], [-3.444, 8.627, -15.24], [-1.956, 3.593, -15.11], [-5.175, 9.234, -15.148], [0.121, 1.362, -15.248], [-1.579, 1.801, -15.268], [-9.471, 6.997, -15.215], [-3.808, 4.015, -15.173], [-8.136, 8.263, -15.174], [1.054, 4.403, -15.084], [-6.431, 7.789, -15.171], [1.452, 2.662, -15.099], [-4.3, 5.716, -15.186], [-2.964, 6.929, -14.929], [-1.154, 6.57, -14.919], [-5.415, 6.711, -13.869], [0.209, 5.318, -13.726], [-8.798, 9.133, -13.75], [-2.21, 2.45, -13.734], [-10.284, 7.578, -13.746], [-3.902, 7.745, -13.644], [1.061, 1.538, -13.686], [-5.628, 8.357, -13.657], [-3.856, 3.174, -13.609], [-7.861, 6.502, -13.398], [2.784, 3.85, -13.402], [-2.382, 5.215, -13.269], [-6.998, 9.701, -12.646], [-0.485, 2.297, -12.327], [0.351, 4.42, -11.964], [-3.084, 7.99, -11.809], [-4.581, 3.911, -11.8], [-9.598, 8.502, -11.581], [-7.8, 6.144, -10.597], [-3.844, 5.978, -10.562], [-7.748, 10.384, -10.369], [-0.069, 6.013, -10.289], [-0.186, 1.202, -10.214], [-5.858, 6.005, -9.165], [-5.774, 9.858, -9.078], [1.862, 1.908, -9.063], [-2.026, 5.838, -8.981], [-2.02, 1.923, -8.944], [-5.895, 3.987, -7.718], [-5.844, 7.884, -7.677], [-9.726, 7.833, -7.606], [1.885, 3.867, -7.609], [-1.956, 3.903, -7.58], [0.001, -0.012, -6.269], [-3.9, 7.863, -6.266], [-7.783, 7.852, -6.235], [-0.02, 3.91, -6.197], [-3.96, 3.921, -6.26], [0.0, 1.96, -4.852], [-7.841, 5.881, -4.852], [-7.841, 9.802, -4.852], [0.0, 5.881, -4.852], [-3.921, 5.881, -4.852], [-5.881, 9.802, -3.465], [-1.96, 5.881, -3.465], [-5.881, 5.881, -3.465], [1.96, 1.96, -3.465], [-1.96, 1.96, -3.465], [-9.802, 7.841, -2.079], [-5.881, 3.921, -2.079], [-5.881, 7.841, -2.079], [1.96, 3.921, -2.079], [-1.96, 3.921, -2.079], [-3.921, 7.841, -0.693], [0.0, 3.921, -0.693], [-3.921, 3.921, -0.693], [-7.841, 7.841, -0.693], [0.0, 0.0, -0.693], [-7.841, 5.881, 0.693], [0.0, 5.881, 0.693], [-3.921, 5.881, 0.693], [-7.841, 9.802, 0.693], [0.0, 1.96, 0.693], [-1.96, 5.881, 2.079], [1.96, 1.96, 2.079], [-1.96, 1.96, 2.079], [-5.881, 5.881, 2.079], [-5.881, 9.802, 2.079], [-5.881, 3.921, 3.465], [1.96, 3.921, 3.465], [-1.96, 3.921, 3.465], [-5.881, 7.841, 3.465], [-9.802, 7.841, 3.465], [0.0, 3.921, 4.852], [-7.841, 7.841, 4.852], [0.0, 0.0, 4.852], [-3.921, 3.921, 4.852], [-3.921, 7.841, 4.852], [0.008, 5.892, 6.25], [-7.831, 9.792, 6.223], [-0.05, 1.951, 6.226], [-3.907, 5.89, 6.257], [-7.822, 5.876, 6.265], [-9.83, 9.748, 7.54], [-5.884, 9.775, 7.636], [-1.94, 5.941, 7.652], [-5.85, 5.888, 7.679], [-1.98, 1.957, 7.683], [1.909, 3.793, 8.95], [-9.856, 7.84, 8.976], [-1.932, 3.997, 9.027], [-5.888, 7.846, 9.077], [-5.822, 3.956, 9.124], [-7.909, 11.63, 10.329], [-7.932, 7.876, 10.399], [0.013, 3.818, 10.445], [-3.901, 7.944, 10.491], [-3.811, 3.946, 10.522], [-0.672, 1.775, 11.619], [0.744, 5.781, 11.652], [-7.656, 9.756, 11.832], [-7.9, 6.017, 11.924], [-3.808, 6.011, 11.919], [-1.986, 7.418, 13.137], [-5.87, 6.601, 13.205], [-5.588, 8.992, 13.693], [-9.453, 9.956, 13.376], [0.177, 1.395, 13.831], [-0.08, 6.169, 13.845], [-8.995, 7.49, 14.652], [-3.599, 5.676, 14.698], [1.72, 4.517, 14.846], [-2.483, 3.258, 15.054], [-0.938, 4.595, 15.1], [-6.211, 5.77, 15.055], [-7.622, 11.433, 15.172], [-6.902, 9.811, 15.162], [-0.715, 2.767, 15.104], [-8.676, 9.921, 15.207], [-2.605, 7.939, 15.11], [-7.882, 5.157, 15.201], [-4.063, 7.575, 16.336], [-10.476, 7.713, 16.601], [-7.547, 8.543, 16.306], [-5.408, 6.286, 16.509], [-7.219, 6.664, 16.273], [-2.741, 2.374, 16.646], [-9.212, 9.029, 16.697], [-0.091, 5.025, 16.634], [-3.22, 4.108, 16.438], [0.34, 3.282, 16.501], [-5.018, 4.545, 16.333], [-1.873, 5.427, 16.523], [-2.332, 7.141, 16.631], [2.084, 2.88, 16.551], [-0.935, 1.928, 16.679], [3.421, 4.159, 16.73], [-6.23, 9.732, 16.838], [-4.514, 9.266, 16.84], [-3.336, 8.006, 17.92], [-1.688, 2.672, 18.077], [-7.869, 9.225, 17.964], [-5.636, 5.076, 17.907], [-0.411, 3.969, 18.023], [-6.949, 10.762, 18.073], [-7.231, 5.881, 17.981], [-2.178, 4.424, 17.973], [-8.779, 10.802, 18.058], [-0.494, 6.672, 18.612], [0.636, 1.59, 18.704], [-5.668, 8.458, 18.945], [-3.639, 6.963, 19.337], [-1.954, 1.6, 19.393], [-8.22, 8.288, 19.419], [-4.59, 5.384, 19.286], [0.548, 4.323, 19.397], [-9.764, 7.153, 19.388], [-2.786, 5.313, 19.312], [2.227, 3.699, 19.406], [-8.04, 6.534, 19.346], [-5.029, 4.602, 20.776], [0.273, 3.237, 20.783], [-6.101, 10.035, 20.872], [-2.318, 7.178, 20.663], [-1.092, 2.019, 20.909], [-7.342, 8.776, 20.855], [-3.295, 4.168, 20.627], [2.159, 2.953, 21.041], [-4.333, 9.494, 20.862], [-1.897, 5.406, 20.852], [3.382, 4.265, 20.687], [-7.003, 7.018, 20.689], [-4.0, 7.727, 20.889], [-2.855, 2.434, 20.684], [-9.106, 9.093, 20.96], [-5.299, 6.49, 20.571], [-0.166, 4.967, 20.932], [-10.534, 7.863, 20.786], [-3.95, 4.896, 22.173], [1.054, 3.669, 22.268], [-8.942, 6.317, 22.304], [-2.699, 6.27, 22.184], [-1.302, 0.706, 22.216], [-7.796, 7.806, 22.252], [-4.502, 6.601, 22.199], [1.003, 5.489, 22.227], [-9.574, 8.021, 22.305], [-1.546, 3.852, 22.93], [-7.734, 10.365, 22.875], [-6.684, 4.974, 22.943], [-4.295, 3.944, 23.547], [0.707, 2.588, 23.605], [-5.361, 9.173, 23.632], [-1.619, 6.534, 23.501], [-0.272, 1.056, 23.586], [-6.835, 8.101, 23.67], [0.179, 6.16, 23.55], [-10.22, 8.841, 23.67], [-5.209, 7.325, 23.58]]}, "structure_relaxed_in_r2scan": {"lattice_angstrom": [[3.921, 3.921, 0.0], [-11.762, 7.841, 0.0], [-6.316, 1.961, 40.137]], "species": ["B", "B", "B", "B", "B", "B", "B", "B", "B", "B", "B", "B", "B", "B", "B", "B", "B", "B", "B", "B", "B", "B", "B", "B", "B", "B", "B", "Sc", "Sc", "Sc", "Si", "Ge", "Si", "Si", "Si", "Sc", "Ge", "Ge", "Ge", "Ge", "Si", "Si", "Si", "Si", "Si", "Si", "Ge", "Ge", "Ge", "Ge", "Ge", "Si", "Si", "Si", "Si", "Si", "Ge", "Ge", "Ge", "Ge", "Ge", "Si", "Si", "Si", "Si", "Si", "Ge", "Ge", "Ge", "Ge", "Ge", "Si", "Si", "Si", "Si", "Si", "Ge", "Ge", "Ge", "Ge", "Ge", "Si", "Si", "Si", "Si", "Si", "Ge", "Ge", "Ge", "Ge", "Ge", "Si", "Si", "Si", "Si", "Si", "Ge", "Ge", "Ge", "Ge", "Ge", "Si", "Si", "Si", "Si", "Si", "Ge", "Ge", "Ge", "Ge", "Ge", "Si", "Si", "Si", "Si", "Si", "Ge", "Ge", "Ge", "Ge", "Ge", "Ge", "Si", "Si", "Si", "Si", "Si", "Sc", "Sc", "Sc", "B", "B", "B", "B", "B", "B", "B", "B", "B", "B", "B", "B", "B", "B", "B", "B", "B", "B", "B", "B", "B", "B", "B", "B", "B", "B", "B", "B", "B", "B", "B", "B", "B", "B", "B", "B", "Sc", "Sc", "Sc", "B", "B", "B", "B", "B", "B", "B", "B", "B", "B", "B", "B", "B", "B", "B", "B", "B", "B", "B", "B", "B", "B", "B", "B", "B", "B", "B", "B", "B", "B", "B", "B", "B", "B", "B", "B", "Sc", "Sc", "Sc", "B", "B", "B", "B", "B", "B", "B", "B", "B"], "cartesian_positions_angstrom": [[-8.546, 10.082, -15.269], [-7.277, 11.335, -15.285], [-6.0, 6.089, -15.24], [-0.693, 4.865, -15.063], [-3.33, 8.748, -15.192], [-1.941, 3.62, -15.048], [-5.116, 9.227, -15.161], [0.135, 1.357, -15.202], [-1.539, 1.806, -15.158], [-9.435, 6.975, -15.183], [-3.75, 4.095, -15.042], [-8.139, 8.279, -15.187], [1.06, 4.416, -15.098], [-6.447, 7.839, -15.107], [1.47, 2.699, -15.097], [-4.206, 5.777, -14.994], [-2.885, 7.028, -14.963], [-1.117, 6.642, -14.943], [-5.32, 6.674, -13.76], [0.334, 5.283, -13.657], [-8.817, 9.122, -13.741], [-2.177, 2.514, -13.654], [-10.192, 7.631, -13.74], [-3.858, 7.846, -13.672], [1.102, 1.573, -13.676], [-5.594, 8.354, -13.641], [-3.857, 3.146, -13.552], [-7.764, 6.599, -13.35], [2.811, 3.87, -13.355], [-2.351, 5.253, -13.216], [-7.03, 9.644, -12.656], [-0.441, 2.37, -12.323], [0.505, 4.416, -11.87], [-3.063, 8.017, -11.804], [-4.584, 3.912, -11.772], [-9.633, 8.446, -11.599], [-7.802, 6.136, -10.568], [-3.867, 6.004, -10.56], [-7.78, 10.359, -10.34], [-0.06, 6.029, -10.265], [-0.222, 1.18, -10.231], [-5.865, 5.99, -9.137], [-5.783, 9.828, -9.041], [1.841, 1.922, -9.044], [-2.031, 5.835, -8.982], [-2.018, 1.935, -8.915], [-5.894, 3.976, -7.71], [-5.856, 7.863, -7.646], [-9.733, 7.833, -7.615], [1.877, 3.876, -7.594], [-1.954, 3.913, -7.567], [0.001, -0.013, -6.269], [-3.9, 7.862, -6.258], [-7.798, 7.848, -6.227], [-0.028, 3.912, -6.184], [-3.958, 3.916, -6.256], [0.0, 1.96, -4.852], [-7.841, 5.881, -4.852], [-7.841, 9.802, -4.852], [0.0, 5.881, -4.852], [-3.921, 5.881, -4.852], [-5.881, 9.802, -3.465], [-1.96, 5.881, -3.465], [-5.881, 5.881, -3.465], [1.96, 1.96, -3.465], [-1.96, 1.96, -3.465], [-9.802, 7.841, -2.079], [-5.881, 3.921, -2.079], [-5.881, 7.841, -2.079], [1.96, 3.921, -2.079], [-1.96, 3.921, -2.079], [-3.921, 7.841, -0.693], [0.0, 3.921, -0.693], [-3.921, 3.921, -0.693], [-7.841, 7.841, -0.693], [0.0, 0.0, -0.693], [-7.841, 5.881, 0.693], [0.0, 5.881, 0.693], [-3.921, 5.881, 0.693], [-7.841, 9.802, 0.693], [0.0, 1.96, 0.693], [-1.96, 5.881, 2.079], [1.96, 1.96, 2.079], [-1.96, 1.96, 2.079], [-5.881, 5.881, 2.079], [-5.881, 9.802, 2.079], [-5.881, 3.921, 3.465], [1.96, 3.921, 3.465], [-1.96, 3.921, 3.465], [-5.881, 7.841, 3.465], [-9.802, 7.841, 3.465], [0.0, 3.921, 4.852], [-7.841, 7.841, 4.852], [0.0, 0.0, 4.852], [-3.921, 3.921, 4.852], [-3.921, 7.841, 4.852], [0.012, 5.892, 6.247], [-7.828, 9.794, 6.213], [-0.046, 1.952, 6.224], [-3.903, 5.891, 6.25], [-7.824, 5.878, 6.257], [-9.822, 9.761, 7.526], [-5.884, 9.796, 7.62], [-1.935, 5.929, 7.643], [-5.844, 5.897, 7.658], [-1.977, 1.953, 7.675], [1.926, 3.797, 8.949], [-9.843, 7.857, 8.955], [-1.937, 3.985, 9.029], [-5.89, 7.863, 9.042], [-5.818, 3.962, 9.087], [-7.886, 11.64, 10.312], [-7.921, 7.906, 10.367], [0.017, 3.812, 10.426], [-3.896, 7.968, 10.434], [-3.826, 3.944, 10.521], [-0.664, 1.769, 11.606], [0.751, 5.767, 11.638], [-7.583, 9.768, 11.796], [-7.879, 6.037, 11.875], [-3.785, 6.06, 11.874], [-1.931, 7.443, 13.09], [-5.86, 6.646, 13.151], [-5.573, 8.99, 13.655], [-9.394, 9.938, 13.342], [0.234, 1.403, 13.82], [-0.069, 6.167, 13.846], [-8.826, 7.458, 14.583], [-3.535, 5.642, 14.668], [1.742, 4.461, 14.785], [-2.444, 3.272, 15.042], [-0.945, 4.601, 15.049], [-6.192, 5.827, 15.006], [-7.57, 11.423, 15.133], [-6.843, 9.81, 15.169], [-0.649, 2.787, 15.092], [-8.635, 9.932, 15.186], [-2.532, 7.965, 15.07], [-7.826, 5.152, 15.191], [-3.961, 7.592, 16.296], [-10.407, 7.656, 16.536], [-7.462, 8.507, 16.323], [-5.266, 6.306, 16.397], [-7.128, 6.666, 16.306], [-2.691, 2.315, 16.575], [-9.158, 8.935, 16.589], [-0.029, 4.968, 16.588], [-3.182, 4.064, 16.476], [0.415, 3.214, 16.512], [-4.927, 4.521, 16.444], [-1.818, 5.387, 16.501], [-2.262, 7.073, 16.523], [2.141, 2.814, 16.607], [-0.894, 1.908, 16.644], [3.478, 4.155, 16.647], [-6.183, 9.693, 16.872], [-4.469, 9.274, 16.833], [-3.12, 7.984, 17.878], [-1.693, 2.662, 18.025], [-7.871, 9.236, 17.935], [-5.585, 5.349, 17.914], [-0.358, 3.922, 17.985], [-6.86, 10.746, 18.087], [-7.261, 5.84, 18.022], [-2.148, 4.396, 17.962], [-8.625, 10.951, 18.053], [-0.46, 6.676, 18.515], [0.748, 1.603, 18.636], [-5.676, 8.014, 18.823], [-3.362, 6.949, 19.252], [-2.011, 1.661, 19.346], [-8.272, 8.264, 19.331], [-4.582, 5.625, 19.263], [0.652, 4.256, 19.321], [-9.735, 7.166, 19.432], [-2.826, 5.177, 19.316], [2.417, 3.834, 19.376], [-7.978, 6.517, 19.395], [-4.814, 4.497, 20.603], [0.386, 3.213, 20.728], [-6.085, 9.825, 20.793], [-2.173, 7.141, 20.574], [-0.88, 1.934, 20.703], [-7.362, 8.563, 20.815], [-3.043, 4.127, 20.812], [2.139, 2.777, 20.778], [-4.353, 9.365, 20.793], [-1.756, 5.396, 20.751], [3.432, 4.081, 20.867], [-6.978, 6.754, 20.878], [-3.932, 7.651, 20.807], [-2.635, 2.42, 20.835], [-9.203, 8.921, 20.727], [-5.281, 6.281, 20.815], [-0.059, 5.004, 20.757], [-10.53, 7.625, 20.942], [-3.963, 4.926, 22.148], [1.387, 3.588, 22.188], [-8.985, 6.25, 22.26], [-2.563, 6.216, 22.116], [-1.268, 1.047, 22.197], [-7.711, 7.616, 22.289], [-4.288, 6.675, 22.225], [0.904, 5.322, 22.217], [-9.463, 8.009, 22.305], [-1.363, 3.731, 22.911], [-7.832, 10.298, 23.019], [-6.583, 5.133, 23.033], [-4.249, 3.922, 23.499], [1.034, 2.608, 23.536], [-5.376, 9.187, 23.632], [-1.565, 6.532, 23.458], [-0.245, 1.325, 23.526], [-6.727, 7.912, 23.654], [0.179, 6.074, 23.528], [-10.195, 8.742, 23.648], [-4.996, 7.404, 23.583]]}}], "notes_on_the_results": {"notes": ["the search could add or remove atoms at the chemical potentials given, as if from a reservoir, and the interface energy includes what that gained; had the two crystals been their only source, with pure elements left over, the same cells would give 2.06 J/m², or less if those elements reacted in turn"]}, "run_times": ["structure search with the learned potential PET-MAD, 3 runs (129 to 217 atoms): 536 to 1,248 s each on 16 vCPUs (AMD EPYC, Intel Xeon).", "r²SCAN relaxation in our DFT code (217 atoms): 1,852 s on 16 vCPUs (Intel Xeon).", "r²SCAN single point in our DFT code (217 atoms): 717 s on 16 vCPUs (AMD EPYC)."]}